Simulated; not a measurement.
{"formula": "C8H12ClNO2", "space_group": "Cc", "property": "electric field gradients and quadrupole couplings", "method": {"name": "r²SCAN+rVV10", "program": "dft", "known_error": "In our tests on 74 crystals, 83 quadrupole couplings of various elements lay typically 10% from the measured ones, and within 25% four times in five, though small ones can be far off."}, "notes": ["The gradients are for atoms at rest. Vzz is the tensor's principal value of largest size. A coupling is the size of eQVzz/h, for the isotope's tabulated quadrupole moment Q (Stone, IAEA, INDC(NDS)-0833, 2021). A site's number counts its element's sites in the structure's order.", "Our tests had no ²H, and no ¹⁴N in a molecule. Where water or a CH₃, NH₃ or NH₄ group turns, a measured coupling is an average, and can be far smaller.", "The remaining notes are on the crystal's structure and ground state.", "In a crystal of molecules, the gap in r²SCAN+rVV10 was typically 35 to 45% narrower than by G₀W₀ in our tests."], "caution": "Some of these results are doubtful; see the notes after them.", "structure": {"cell": {"a": 7.502, "b": 17.66, "c": 6.873, "beta": 92.97}, "sites": [["C", "4a", 0, 0.0106, 0], ["C", "4a", 0.0171, 0.0674, 0.5111], ["C", "4a", 0.1475, 0.0551, 0.0512], ["C", "4a", 0.1765, 0.102, 0.5727], ["C", "4a", 0.3091, 0.0218, 0.1151], ["C", "4a", 0.3223, 0.0571, 0.6253], ["C", "4a", 0.4527, 0.1528, 0.159], ["C", "4a", 0.4658, 0.0685, 0.1771], ["H", "4a", 0.0799, 0.3207, 0.7012], ["H", "4a", 0.1341, 0.1161, 0.0441], ["H", "4a", 0.1547, 0.3065, 0.2798], ["H", "4a", 0.187, 0.1632, 0.5814], ["H", "4a", 0.2624, 0.415, 0.8865], ["H", "4a", 0.3265, 0.3181, 0.413], ["H", "4a", 0.3156, 0.3642, 0.097], ["H", "4a", 0.3493, 0.1743, 0.2511], ["H", "4a", 0.3738, 0.4638, 0.4521], ["H", "4a", 0.3975, 0.3397, 0.8762], ["H", "4a", 0.4476, 0.0827, 0.6763], ["H", "4a", 0.4133, 0.1691, 0.0093], ["O", "4a", 0.1022, 0.4625, 0.7452], ["O", "4a", 0.2514, 0.3427, 0.3107], ["N", "4a", 0.3633, 0.3853, 0.9642], ["Cl", "4a", 0.453, 0.2626, 0.6617]], "relaxed_in": "r²SCAN+rVV10", "starting_structure": "a measured one from the Crystallography Open Database"}, "values": {"sites": {"C1": {"Vzz_1e21_V_per_m2": 2.74, "asymmetry": 0.2}, "C2": {"Vzz_1e21_V_per_m2": -3.36, "asymmetry": 0.1}, "C3": {"Vzz_1e21_V_per_m2": 3.63, "asymmetry": 0.08}, "C4": {"Vzz_1e21_V_per_m2": 2.67, "asymmetry": 0.2}, "C5": {"Vzz_1e21_V_per_m2": 2.22, "asymmetry": 0.41}, "C6": {"Vzz_1e21_V_per_m2": 3.6, "asymmetry": 0.07}, "C7": {"Vzz_1e21_V_per_m2": 0.77, "asymmetry": 0.68}, "C8": {"Vzz_1e21_V_per_m2": 5.36, "asymmetry": 0.23}, "H1": {"Vzz_1e21_V_per_m2": 2.8, "asymmetry": 0.05, "isotope": "2H", "quadrupole_coupling_size_MHz": 0.193, "highest_NQR_line_MHz": 0.147}, "H2": {"Vzz_1e21_V_per_m2": 2.76, "asymmetry": 0.07, "isotope": "2H", "quadrupole_coupling_size_MHz": 0.191, "highest_NQR_line_MHz": 0.146}, "H3": {"Vzz_1e21_V_per_m2": 3.47, "asymmetry": 0.13, "isotope": "2H", "quadrupole_coupling_size_MHz": 0.24, "highest_NQR_line_MHz": 0.187}, "H4": {"Vzz_1e21_V_per_m2": 2.78, "asymmetry": 0.06, "isotope": "2H", "quadrupole_coupling_size_MHz": 0.192, "highest_NQR_line_MHz": 0.147}, "H5": {"Vzz_1e21_V_per_m2": 2.29, "asymmetry": 0.08, "isotope": "2H", "quadrupole_coupling_size_MHz": 0.159, "highest_NQR_line_MHz": 0.122}, "H6": {"Vzz_1e21_V_per_m2": 3.6, "asymmetry": 0.12, "isotope": "2H", "quadrupole_coupling_size_MHz": 0.249, "highest_NQR_line_MHz": 0.194}, "H7": {"Vzz_1e21_V_per_m2": 1.84, "asymmetry": 0.07, "isotope": "2H", "quadrupole_coupling_size_MHz": 0.127, "highest_NQR_line_MHz": 0.098}, "H8": {"Vzz_1e21_V_per_m2": 2.75, "asymmetry": 0.04, "isotope": "2H", "quadrupole_coupling_size_MHz": 0.19, "highest_NQR_line_MHz": 0.144}, "H9": {"Vzz_1e21_V_per_m2": 2.75, "asymmetry": 0.08, "isotope": "2H", "quadrupole_coupling_size_MHz": 0.19, "highest_NQR_line_MHz": 0.146}, "H10": {"Vzz_1e21_V_per_m2": 2.4, "asymmetry": 0.06, "isotope": "2H", "quadrupole_coupling_size_MHz": 0.166, "highest_NQR_line_MHz": 0.127}, "H11": {"Vzz_1e21_V_per_m2": 2.82, "asymmetry": 0.02, "isotope": "2H", "quadrupole_coupling_size_MHz": 0.195, "highest_NQR_line_MHz": 0.147}, "H12": {"Vzz_1e21_V_per_m2": 2.72, "asymmetry": 0.03, "isotope": "2H", "quadrupole_coupling_size_MHz": 0.188, "highest_NQR_line_MHz": 0.143}, "O1": {"Vzz_1e21_V_per_m2": -16.9, "asymmetry": 0.14, "isotope": "17O", "quadrupole_coupling_size_MHz": 10.5, "highest_NQR_line_MHz": 3.13}, "O2": {"Vzz_1e21_V_per_m2": -13.3, "asymmetry": 0.8, "isotope": "17O", "quadrupole_coupling_size_MHz": 8.21, "highest_NQR_line_MHz": 2.24}, "N": {"Vzz_1e21_V_per_m2": 3.09, "asymmetry": 0.19, "isotope": "14N", "quadrupole_coupling_size_MHz": 1.53, "highest_NQR_line_MHz": 1.22}, "Cl": {"Vzz_1e21_V_per_m2": -3.19, "asymmetry": 0.54, "Vzz_axis": "at 85° to the line to its nearest atom, an H", "isotope": "35Cl", "quadrupole_coupling_size_MHz": 6.3, "highest_NQR_line_MHz": 3.3}}}, "ground_state": {"method": "r²SCAN+rVV10", "program": "dft", "energy_above_hull_meV_per_atom": 142, "magnetic_order": "none"}, "notes_on_the_results": {"notes": ["By Löwdin's projections, Cl's p orbital along the axis of Vzz holds 1.94 electrons, and the two across it 1.86 each on average. These counts move charge from anions to cations, so they compare only between sites with like neighbours, and to about 0.03 electron. In our tests an imbalance of under 0.2 electron followed the gradient poorly.", "Where the asymmetry is near 1, Vzz's sign and axis say little.", "The remaining notes are on the crystal's structure and ground state.", "Its volume ends 7% smaller than in the measured structure from which it began. The calculation leaves out thermal and zero-point expansion."]}, "run_times": {"this_property": ["r²SCAN+rVV10 single point with electric field gradients (48 atoms, 90 k-points): 58 s on 16 vCPUs (Intel Xeon).", "r²SCAN+rVV10 single point (48 atoms, 90 k-points): 38 s on 16 vCPUs (Intel Xeon).", "Together these used 26 vCPU-minutes."]}}